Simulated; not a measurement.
{"formula": "SrLaMnWO6", "space_group": "I-4", "property": "magnetic ordering temperature, exchange couplings and magnons", "method": {"name": "r²SCAN linear response, with a classical Monte Carlo", "program": "The DFT code and UppASD 6.0.2"}, "notes": ["The spins are turned slightly, with all the electrons free to relax, and the energy is mapped on E = −Σ J e·e over pairs of unit vectors, so a positive J favours parallel spins.", "The magnons are from linear spin-wave theory without anisotropy.", "The response leaves out the U with which the crystal was relaxed.", "The Curie–Weiss temperature is much rougher than an ordering temperature, and can have the wrong sign where couplings compete.", "A coupling's neighbours are the number of such pairs that an atom of its first site has, on average.", "The values leave out spin–orbit coupling.", "The remaining notes are on the crystal's structure and ground state.", "The gap in r²SCAN+U may be too narrow, but a U on Mo or W can also open a gap in a crystal that is really a metal.", "The magnetic orders were compared without spin–orbit coupling, which is strong on W, and can change which is lowest.", "r²SCAN+U can choose the wrong magnetic order, or give one to a crystal that really has none."], "caution": "Some of these results are doubtful; see the notes after them.", "values": {"neel_temperature_K": 129, "mean_field_temperature_K": 187, "curie_weiss_temperature_K": -62, "model_keeps_the_order": true, "magnon_bandwidth_meV": 100, "fastest_magnon_speed_km_per_s": 7.8, "slowest_magnon_speed_km_per_s": 3.7, "mean_spins_with_what_they_induce_μB": {"Mn": 4.81, "W": 0.89}, "chief_couplings": [{"pair": "Mn–W", "distance_Å": 4.0, "neighbours": 2, "spins": "parallel", "J_meV": 3.6}, {"pair": "Mn–W", "distance_Å": 4.05, "neighbours": 4, "spins": "opposed", "J_meV": -9.5}, {"pair": "Mn–Mn", "distance_Å": 5.7, "neighbours": 8, "spins": "opposed", "J_meV": -0.7}, {"pair": "Mn–Mn", "distance_Å": 5.73, "neighbours": 4, "spins": "parallel", "J_meV": 1.2}, {"pair": "Mn–Mn", "distance_Å": 8.0, "neighbours": 2, "spins": "parallel", "J_meV": -1.2}, {"pair": "W–W", "distance_Å": 5.7, "neighbours": 8, "spins": "opposed", "J_meV": 0.24}]}, "measured": ["Measured on LaSrMnWO6 (ordered perovskite): Curie-Weiss temperature -130 K (extrapolated from Curie-Weiss region above 400 C)."], "structure": {"cell": {"a": 5.733, "c": 8.002}, "sites": [["Sr", "2a", 0, 0, 0], ["La", "2b", 0, 0, 0.5], ["Mn", "2c", 0, 0.5, 0.25], ["W", "2d", 0, 0.5, 0.75], ["O", "4f", 0, 0.5, 0.5123], ["O", "8g", 0.1792, 0.1978, 0.7379]], "relaxed_in": "r²SCAN+U (U = 1.7 eV on Mn and 3 eV on W)", "starting_structure": "a calculated one from the Materials Project"}, "ground_state": {"method": "r²SCAN+U", "program": "dft", "energy_above_hull_meV_per_atom": 47, "magnetic_order": "antiferromagnetic"}, "notes_on_the_results": {"notes": ["In this calculation it is an insulator, with a gap of 0.29 eV. That is judged on a k-mesh, between whose points so narrow a gap may close.", "All of one atom's couplings add up to: Mn +52.2, W +44.1 meV. In such a sum each counts as positive where it favours this order. The model fades them out between 7 and 14 Å, and each sum is of the faded ones, though the chief couplings are given whole. In the model, parallel spins lie 40 meV per spin above this order, with the structure held.", "In the model this order is stable against every small turn, so no spiral, canting or other order lies lower.", "The response is on a k-mesh of 108 points, with a smearing of 0.05 eV.", "Moments on 4d and 5d elements, here W, often shrink when they're turned far, which this model leaves out.", "With the same couplings, quantum spins that all had one S would have mean-field and Curie–Weiss temperatures (S + 1)/S times as large as these classical ones. But the model's moments differ in size, and if the real spins do too, no such factor holds.", "For Cr, Mn, Fe and Ni, r²SCAN's couplings are usually too strong (judging by Alaei et al., arXiv:2504.15764). Classical spins order too low, which partly hides that in the temperature.", "The remaining notes are on the crystal's structure and ground state.", "The lowest calculated mixture of competing phases rests on the fitted energy of W, with which that metal's compounds are usually off by 0.1 eV for each of its atoms, and seldom by over 0.3. Alloys and other metal-rich compounds of W are left out in r²SCAN+U, and one of them might lower the mixture."]}, "run_times": {"this_property": ["r²SCAN single point (20 atoms, 64 k-points, spin-polarised, light settings): 48 s on 4 vCPUs (AMD EPYC).", "r²SCAN single point with exchange couplings (20 atoms, 108 k-points, spin-polarised): 44 min on 16 vCPUs (Intel Xeon).", "UppASD, classical Heisenberg Monte Carlo temperature scan with the model's ground state and spin waves (4 spins and 356 couplings per cell, supercells of some thousands of spins): 1.9 min on 2 vCPUs (AMD EPYC).", "Together these used 12 vCPU-hours."]}}